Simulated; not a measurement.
{"formula": "Cu2ZrSeS2", "space_group": "C2/m", "property": "electric field gradients and quadrupole couplings", "method": {"name": "r²SCAN", "program": "dft", "known_error": "In our tests on 74 crystals, 83 quadrupole couplings of various elements lay typically 10% from the measured ones, and within 25% four times in five, though small ones can be far off."}, "notes": ["The gradients are for atoms at rest. Vzz is the tensor's principal value of largest size. A coupling is the size of eQVzz/h, for the isotope's tabulated quadrupole moment Q (Stone, IAEA, INDC(NDS)-0833, 2021). A site's number counts its element's sites in the structure's order.", "The remaining notes are on the crystal's structure and ground state.", "r²SCAN puts Cu's and Ag's filled d levels too high, so such a compound's gap is typically 0.6 to 1.1 eV too narrow, and can close."], "structure": {"cell": {"a": 18.874, "b": 3.809, "c": 6.8, "beta": 98.13}, "sites": [["Cu", "4i", 0.0443, 0, 0.1711], ["Cu", "4i", 0.2931, 0, 0.5617], ["Zr", "4i", 0.3563, 0, 0.9635], ["Se", "4i", 0.2463, 0, 0.2177], ["S", "4i", 0.0801, 0, 0.8468], ["S", "4i", 0.4136, 0, 0.6633]], "relaxed_in": "r²SCAN", "starting_structure": "a calculated one from the Open Quantum Materials Database"}, "values": {"sites": {"Cu1": {"Vzz_1e21_V_per_m2": 3.69, "asymmetry": 0.43, "Vzz_axis": "at 80° to its shortest bond (to S)", "isotope": "63Cu", "quadrupole_coupling_size_MHz": 19.6, "highest_NQR_line_MHz": 10.1}, "Cu2": {"Vzz_1e21_V_per_m2": -4.15, "asymmetry": 0.49, "Vzz_axis": "towards a neighbouring S", "isotope": "63Cu", "quadrupole_coupling_size_MHz": 22.1, "highest_NQR_line_MHz": 11.5}, "Zr": {"Vzz_1e21_V_per_m2": -4.63, "asymmetry": 0.66, "isotope": "91Zr", "quadrupole_coupling_size_MHz": 19.7, "highest_NQR_line_MHz": 5.51}, "Se": {"Vzz_1e21_V_per_m2": -9.02, "asymmetry": 0.55}, "S1": {"Vzz_1e21_V_per_m2": 4.8, "asymmetry": 0.74, "isotope": "33S", "quadrupole_coupling_size_MHz": 8.06, "highest_NQR_line_MHz": 4.39}, "S2": {"Vzz_1e21_V_per_m2": -6.76, "asymmetry": 0.27, "isotope": "33S", "quadrupole_coupling_size_MHz": 11.3, "highest_NQR_line_MHz": 5.73}}}, "ground_state": {"method": "r²SCAN", "program": "dft", "energy_above_hull_meV_per_atom": 2, "magnetic_order": "none"}, "notes_on_the_results": {"notes": ["By Löwdin's projections, Cu1's d orbitals hold 9.72 electrons, and dxy + dx²−y² − (dxz + dyz)/2 − dz² is +0.05, with z along the axis of Vzz; Cu2's d orbitals hold 9.79 electrons, and dxy + dx²−y² − (dxz + dyz)/2 − dz² is +0.01, with z along the axis of Vzz. These counts move charge from anions to cations, so they compare only between sites with like neighbours, and to about 0.03 electron. A positive imbalance makes Vzz more positive, but uneven p orbitals, which aren't counted, often outweigh it."]}, "run_times": {"this_property": ["r²SCAN single point with electric field gradients (12 atoms, 160 k-points): 49 s on 4 vCPUs (AMD EPYC).", "r²SCAN single point (12 atoms, 160 k-points): 35 s on 4 vCPUs (AMD EPYC).", "Together these used 5.6 vCPU-minutes."]}}